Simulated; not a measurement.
{"formula": "Sr2SeCl2", "space_group": "R-3m", "property": "relaxed structure and formation energy", "method": {"name": "r²SCAN+rVV10", "program": "dft", "known_error": "On layered crystals in our tests, it missed measured formation enthalpies by 0.08 eV per atom and volumes by 1.9% on average. Its competing phases and elements may have used any of our builds. Put on one zero, their energies agreed within 0.13 meV per atom in nine of ten, but about one magnetic run in fifty ended in another state."}, "notes": ["A learned potential took the relaxation's first steps, and DFT finished it. No distortion of lower symmetry was looked for, except any that an order of spins or orbitals brings, so the crystal may be unstable against one.", "The hull is built from a list of measured and predicted phases of these elements, in the same method. Most of those were relaxed by a learned potential and then loosely by DFT, which in a few left the potential's cell as it was.", "The gap in r²SCAN+rVV10 is typically 20 to 30% too narrow, by our tests."], "values": {"formation_energy_eV_per_atom": -2.647, "energy_above_hull_meV_per_atom": 67, "cohesive_energy_eV_per_atom": 4.49, "band_gap_eV": 3.86, "gap_is_direct": false, "least_direct_gap_eV": 4.25, "density_g_per_cm3": 3.49, "volume_Å3_per_atom": 30.93, "magnetic_order": "none", "dimensions_of_bonding": 2, "is_polar": false, "nearest_neighbours_Å": {"Sr–Cl": 2.89, "Sr–Se": 3.13}, "neighbours": {"Sr": "3 Cl at 2.89 Å and 3 Se at 3.13 Å [SrCl₃Se₃ octahedron, angles 85 to 99°]", "Se": "6 Sr at 3.13 Å", "Cl": "3 Sr at 2.89 Å"}, "lowest_mixture_of_other_formulas": [{"formula": "SrCl2", "space_group": "Pnma", "share_of_atoms": 0.6, "formation_energy_eV_per_atom": -2.932, "structure_is_by_analogy": true}, {"formula": "SrSe", "space_group": "Fm-3m", "share_of_atoms": 0.4, "formation_energy_eV_per_atom": -2.388, "structure_is_from": "the Materials Project"}], "energy_above_that_mixture_meV_per_atom": 67}, "structure": {"cell": {"a": 4.411, "c": 27.538}, "sites": [["Sr", "6c", 0, 0, 0.3991], ["Se", "3a", 0, 0, 0], ["Cl", "6c", 0, 0, 0.2175]], "relaxed_in": "r²SCAN+rVV10", "before_relaxation": {"source": "a calculated one from the Alexandria database", "space_group": "R-3m", "cell": {"a": 4.458, "c": 30.13}, "sites": [["Sr", "6c", 0, 0, 0.3941], ["Se", "3a", 0, 0, 0], ["Cl", "6c", 0, 0, 0.2266]]}}, "notes_on_the_results": {"notes": ["Through its 3 Se and 3 Cl, Sr shares edges with 9 Sr, and corners with 3 Sr (Sr–Se–Sr 180°).", "The strongest bonds, judged by their lengths, form layers, and the shortest contact between those is Cl–Cl at 3.79 Å.", "The formation energy is relative to fcc Sr (ferromagnetic in r²SCAN+rVV10, unlike the real metal; the moments lower that metal by about 8 meV per Sr atom), trigonal Se and Cl₂ molecules.", "Another structure of this formula, one from Alexandria in space group P-3m1, lies 32 meV per atom below the crystal. That structure has a formation energy of −2.679 eV per atom and 29.0 Å³ per atom, and is listed with 5 atoms in its primitive cell. On its own mesh of k-points, that structure's gap is 4.0 eV in r²SCAN+rVV10.", "The SrCl₂ in the mixture lies 9 meV per atom below a measured form, which is in space group Fm-3m (COD 1541509).", "No moments survive from a start with parallel spins.", "The band gap is indirect, from Γ to the zone-boundary point k = (0, 0.5, 1). The least direct gap lies at the zone-boundary point k = (0, 0.5, 1). Here k is in the reciprocal axes of the conventional cell."]}, "run_times": {"relaxation_and_ground_state": ["The learned potential PET-MAD, first guess at the structure, which DFT may not use (5 atoms): 10 s on 4 vCPUs (AMD EPYC).", "r²SCAN+rVV10 single point (5 atoms, 50 k-points, spin-polarised): 10 s on 4 vCPUs (Intel Xeon).", "r²SCAN+rVV10 relaxation, 2 runs (5 atoms, 50 k-points): 8 s (2 steps) and 17 s (7 steps) on 4 vCPUs (Intel Xeon).", "r²SCAN+rVV10 relaxation (5 atoms, 338 k-points, 3 steps): 7 s on 16 vCPUs (Intel Xeon).", "r²SCAN+rVV10 single point with band energies, 2 runs (5 atoms, 50 k-points): 11 s (bands at 13 k-points) and 12 s (bands at 49 k-points) on 4 vCPUs (Intel Xeon).", "Together these used 6.4 vCPU-minutes."]}}